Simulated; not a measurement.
{"formula": "SiOCl2", "space_group": "P-1", "property": "band gap", "method": {"name": "HSE06, without phonons or spin–orbit coupling, but for the values that name the coupling", "program": "dft", "known_error": "In our tests on crystals of molecules or rare-gas atoms, HSE06's gap was 2 to 4.6 eV narrower than our G₀W₀'s and 3.8 narrower than one measured band gap, though 0.3 above one edge of absorption."}, "notes": ["Coordinates of k are in the reciprocal axes of the conventional cell."], "structure": {"cell": {"a": 5.906, "b": 8.032, "c": 8.078, "alpha": 77.87, "beta": 81.7, "gamma": 72.67}, "sites": [["Si", "2i", 0.0241, 0.3234, 0.2529], ["Si", "2i", 0.1152, 0.6859, 0.1135], ["O", "2i", 0.043, 0.6891, 0.9289], ["O", "2i", 0.1078, 0.5007, 0.2354], ["Cl", "2i", 0.1185, 0.1132, 0.7852], ["Cl", "2i", 0.265, 0.6663, 0.578], ["Cl", "2i", 0.2921, 0.111, 0.3325], ["Cl", "2i", 0.4471, 0.7149, 0.0945]], "relaxed_in": "r²SCAN+rVV10", "starting_structure": "a measured one from the Crystallography Open Database"}, "values": {"band_gap_eV": 7.14, "gap_type": "indirect", "valence_top_at": "zone-boundary point k = (0, 0.5, 0.5)", "conduction_bottom_at": "Γ", "least_direct_gap_eV": 7.24, "least_direct_gap_at": "Γ", "band_gap_with_spin_orbit_eV": 7.14}, "ground_state": {"method": "r²SCAN+rVV10", "program": "dft", "energy_above_hull_meV_per_atom": 16, "band_gap_eV": 6.24, "magnetic_order": "none"}, "notes_on_the_results": {"notes": ["Spin–orbit coupling doesn't change the gap in r²SCAN on this structure, and so is taken not to change HSE06's.", "The remaining notes are on the crystal's structure and ground state.", "An estimate puts this formula's other structure higher. It rests on a stored DFT result in the DFT code's r²SCAN+D4, shifted by a fit to the scale of the DFT code's r²SCAN+rVV10. Only the shift depends on a structure that a learned potential relaxed."]}, "run_times": {"this_property": ["HSE06 single point with band energies (16 atoms, 18 k-points, bands at 6 k-points): 19 s on 16 vCPUs (Intel Xeon).", "r²SCAN single point (16 atoms, 36 k-points): 18 s on 4 vCPUs (Intel Xeon).", "r²SCAN single point (16 atoms, 112 k-points): 12 s on 16 vCPUs (Intel Xeon).", "r²SCAN single point with band energies, 3 runs (16 atoms, 36 k-points): from 7 s (bands at 15 k-points) to 13 s (bands at 112 k-points) on 16 vCPUs (Intel Xeon), summing to 28 s.", "r²SCAN+SOC single point with band energies (16 atoms, 36 k-points, with a search for the band edges over many further k-points): 27 s on 16 vCPUs (Intel Xeon).", "Together these used 24 vCPU-minutes.", "Of these, the runs added for a study of the band edges with spin–orbit coupling (methods run: r²SCAN, r²SCAN+SOC) used 19 vCPU-minutes.", "A calculation may also rest on runs that weren't added for it."]}}